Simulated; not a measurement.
{"title": "Electromigration barriers: the Al vacancy on Cu2Al3(0001)", "crystal": {"formula": "Cu2Al3", "structure": "D513", "space group": "P-3m1 (164)", "r²SCAN conventional cell's edges in Å, and its angles": [4.102, 4.102, 4.992, 90.0, 90.0, 120.0]}, "face": "An ideal cut, bare and relaxed, with no search for a reconstruction or segregation. It has Al outermost. Of this plane's 5 ideal cuts it's the lowest in r²SCAN, at the exact composition. Those cuts are all between whole layers. A face with only part of its top layer wasn't among them, and can be lower.", "method": "Plane-wave PAW DFT, in a periodic slab of 90 atoms, 9.0 Å thick, with its lowest layers held, about 15 Å of vacuum and a dipole correction, at the perfect crystal's lattice at 0 K, with no spin–orbit coupling or zero-point energy. The learned potential PET-MAD proposed the starting structures, and gives none of the values. Structures and vibrations are r²SCAN's, without spin, with 0.25 eV of Gaussian smearing and k-points about 0.26 Å⁻¹ apart. Energies are single points on an interpolated mesh that is twice as fine, extrapolated from 0.15 eV of smearing to none, each with a search for lower electronic and magnetic states at 0.29 Å⁻¹. PBEsol and RPBE take those structures, scaled to their own volumes of the crystal. The smooth cutoff's middle is 450 eV in r²SCAN and 360 eV in the others.", "lab_check": "This method missed its lab check. The main method differed from 11 measured barriers of a metal's own adatom, on faces of Al, Cu, Ir, Rh and W, by 22% on average (9 too high), and gave no value for 1 more. Our limit for passing is 20%. Vacancies, formation energies and compounds' faces are unchecked.", "our_tests": "In r²SCAN, on pure metals, larger slabs moved 47 defects' easiest barriers on average by 5% of their mean size (0.29 eV at most, and 8 by over 10%), their formation energies by 10% (0.22 eV, and 22), and 39 activation energies by 4% (0.28 eV, and 7). Denser k-points moved barriers and activation energies by under 1% on average, and δD's prefactor by up to twofold. Compounds' faces weren't tested so. A search can miss a lower form or route. ", "about": "As this defect travels it carries 1 Al atom the other way. A migration barrier is the highest saddle of the lowest route found on which the defect advances without end, over the lowest form that has the same atoms, which needn't lie on that route. How much it carries depends on its number too, so the activation energy adds its formation energy, with atoms taken from or given to the bulk. That is an effective energy at 300 °C, with the chemical potentials that the bulk's single defects set at the exact composition. δD is its number per area in equilibrium, with its vibrations' entropy, times its diffusion coefficient and an atom's volume, on a terrace with no steps or thermal expansion. Neither δD nor the activation energy is given where it forms for under 0.15 eV in this slab, since a face with so cheap a defect wouldn't stay as it was cut. Rates are from classical harmonic transition-state theory, with the forms in equilibrium with each other, and are poor for barriers under about 0.15 eV. All methods use r²SCAN's vibrations of all the free atoms, in which any mode under 0.8 THz counts as that, but for a saddle's unstable one. Diffusion is that of a walk on the listed hops. A hop with no prefactor of its own takes that of r²SCAN's limiting one, and a form with no vibrations of its own takes the entropy of r²SCAN's lowest. The walk's count of parallel paths can be threefold off. The temperatures stand for a working chip, an accelerated test and the hottest step in making its wiring, at zero pressure. The current's force isn't calculated here. Lengths are in Å, volumes in Å³, charges in e and moments in μB. Directions have three indices. Bader charges are rough, and are left out where the program found their basins unstable.", "search": {"about": "The potential tried hops of near atoms of either element into an empty site, and of two in a chain where one alone fell back. The defect had to stay within about 5 Å across, with at most three further misplaced atoms or empty sites, and no deeper than 1.6 Å. That width left out its displaced neighbours. A second search, from another seed, went on from the first. It sought no saddle over 7 eV. r²SCAN screened the likely hops by single points, and refined the lowest routes by climbing-image elastic bands.", "on the potential": {"forms": 6, "elastic bands": 17}, "in r²SCAN": {"single points": 10, "relaxations": 2, "elastic bands": 1}}, "supercell": [[6.1526, -10.6565, 0.0], [6.1526, 10.6565, 0.0], [0.0, 0.0, 24.0]], "top layers of the clean face, in r²SCAN": {"Al": {"mean Bader charge": 1.38}, "Cu": {"mean Bader charge": -2.88}}, "forms, with energies over each method's lowest": [{"form": 1, "energy, eV": {"r²SCAN": 0.0, "PBEsol": 0.0, "RPBE": 0.0}, "in r²SCAN": {"parts": [{"part": "Al vacancy", "site's depth under the top": 0.0, "neighbours": {"Cu": "3 at 2.49", "Al": "3 at 2.72"}, "neighbours in the perfect cell": {"Cu": "3 at 2.45", "Al": "3 at 2.77"}, "neighbours' mean Bader charges": {"Cu": -2.47, "Al": 1.43}}], "structure": {"elements, in order": "Al18Cu18Al35Cu18", "positions": [[2.0509, 1.1841, 7.4512], [4.1017, 2.3681, 8.9464], [4.1017, 4.7362, 7.4512], [6.1526, 5.9203, 8.9464], [6.1526, 8.2884, 7.4512], [2.0509, -1.1841, 8.9464], [4.1017, -2.3681, 7.4512], [6.1526, -1.1841, 8.9464], [6.1526, 1.1841, 7.4512], [8.2034, 2.3681, 8.9464], [8.2034, 4.7362, 7.4512], [4.1017, -4.7362, 8.9464], [6.1526, -5.9203, 7.4512], [8.2034, -4.7362, 8.9464], [8.2034, -2.3681, 7.4512], [10.2543, -1.1841, 8.9464], [10.2543, 1.1841, 7.4512], [6.1526, -8.2884, 8.9464], [4.1017, 2.3681, 6.5], [2.0509, 1.1841, 9.8976], [6.1526, 5.9203, 6.5], [4.1017, 4.7362, 9.8976], [2.0509, -1.1841, 6.5], [6.1526, 8.2884, 9.8976], [6.1526, -1.1841, 6.5], [4.1017, -2.3681, 9.8976], [8.2034, 2.3681, 6.5], [6.1526, 1.1841, 9.8976], [4.1017, -4.7362, 6.5], [8.2034, 4.7362, 9.8976], [8.2034, -4.7362, 6.5], [6.1526, -5.9203, 9.8976], [10.2543, -1.1841, 6.5], [8.2034, -2.3681, 9.8976], [6.1526, -8.2884, 6.5], [10.2543, 1.1841, 9.8976], [0.0, 0.0, 10.7041], [2.0368, 1.1758, 12.4839], [4.1261, 2.3824, 14.0758], [2.05, 3.5588, 10.7153], [4.0938, 4.7409, 12.4802], [6.1527, 5.892, 14.0758], [2.0623, 3.5541, 15.5014], [4.0956, 7.1018, 10.7152], [6.1525, 8.3048, 12.484], [2.0018, -1.1559, 14.0922], [4.1058, 7.0935, 15.501], [2.057, -3.5548, 10.7153], [4.0823, -2.3568, 12.4949], [6.1527, -1.1802, 14.0954], [2.0468, -3.5631, 15.5016], [4.1071, -0.004, 10.7153], [6.1525, 1.175, 12.4802], [8.1789, 2.3822, 14.0758], [4.1091, 0.0091, 15.5008], [6.1526, 3.5522, 10.7391], [8.2114, 4.7408, 12.4802], [4.0983, -4.738, 14.0954], [6.1526, 3.5522, 15.5376], [4.1025, -7.0977, 10.7152], [6.1525, -5.9427, 12.4949], [8.2066, -4.7382, 14.0955], [4.0902, -7.1024, 15.5009], [6.1525, -3.5521, 10.7064], [8.2229, -2.3569, 12.4949], [10.303, -1.1558, 14.0925], [6.1525, -3.5521, 15.5293], [8.1981, -0.004, 10.7152], [10.2684, 1.176, 12.484], [6.1526, -8.3448, 14.0923], [8.196, 0.0091, 15.5016], [4.0884, 2.3605, 11.4944], [2.0818, 1.202, 14.8708], [6.1526, 5.9357, 11.4944], [4.1072, 4.7331, 14.8811], [2.0454, -1.1809, 11.4825], [6.1527, 8.2526, 14.871], [6.1525, -1.1923, 11.5063], [4.104, -2.3694, 14.9028], [8.2167, 2.3605, 11.4944], [6.1526, 1.1905, 14.8811], [4.1089, -4.732, 11.5063], [8.1979, 4.7331, 14.8811], [8.1962, -4.732, 11.5063], [6.1525, -5.9175, 14.9028], [10.2598, -1.1809, 11.4826], [8.201, -2.3695, 14.9028], [6.1525, -8.2947, 11.4826], [10.2233, 1.2019, 14.871]]}}}, {"form": 2, "energy, eV": {"r²SCAN": 0.55, "PBEsol": 0.5, "RPBE": 0.54}, "in r²SCAN": {"parts": [{"part": "Al vacancy", "site's depth under the top": 1.4}]}}], "hops, with energies likewise": [{"hop": 1, "from form": 2, "to form": 1, "moves": ["Al goes 2.32 Å, from Al's site to Al's site"], "saddle, eV": {"r²SCAN": 0.63, "PBEsol": 0.57, "RPBE": 0.6}, "r²SCAN Vineyard prefactor from form 1, THz": 34.0}], "directions": {"in any direction": {"the hops in one period of r²SCAN's route, each in some orientation and sense": [1, 1], "limiting hop": {"r²SCAN": 1, "PBEsol": 1, "RPBE": 1}, "migration barrier, eV": {"r²SCAN": 0.63, "PBEsol": 0.57, "RPBE": 0.6, "spread": "0.06 eV, or 10% of their mean size"}, "activation energy, with its formation, eV": {"r²SCAN": 2.13, "PBEsol": 1.98, "RPBE": 1.7, "spread": "0.42 eV, or 22% of their mean size"}, "rates": {"r²SCAN unstable mode, i THz": 2.2, "r²SCAN Vineyard prefactor from form 1, in the fixed cell, THz": 34.0, "log10 of the passages over one such saddle each way, per second, over the number of defects in the lowest form": {"100 °C": {"r²SCAN": 5.0, "PBEsol": 5.8, "RPBE": 5.5, "spread": 0.8}, "300 °C": {"r²SCAN": 8.0, "PBEsol": 8.5, "RPBE": 8.3, "spread": 0.5}, "400 °C": {"r²SCAN": 8.8, "PBEsol": 9.3, "RPBE": 9.1, "spread": 0.5}}}, "log10 of the defect's own diffusion coefficient at 300 °C, in cm²/s": {"r²SCAN": -7.1, "PBEsol": -6.6, "RPBE": -6.8}, "log10 of δD, in cm³/s": {"100 °C": {"r²SCAN": -37.4, "PBEsol": -35.4, "RPBE": -31.7, "spread": 5.7}, "300 °C": {"r²SCAN": -27.4, "PBEsol": -26.1, "RPBE": -23.6, "spread": 3.8}, "400 °C": {"r²SCAN": -24.6, "PBEsol": -23.5, "RPBE": -21.4, "spread": 3.2}}, "limiting saddle, in r²SCAN": {"moving atoms": [{"element": "Al", "off the straight line": 0.22, "neighbours": {"Cu": "2 at 2.28", "Al": "2 at 3.06, 2 at 3.13"}}], "structure": {"elements, in order": "Al18Cu18Al35Cu18", "positions": [[2.0509, 1.1841, 7.4512], [4.1017, 2.3681, 8.9464], [4.1017, 4.7362, 7.4512], [6.1526, 5.9203, 8.9464], [6.1526, 8.2884, 7.4512], [2.0509, -1.1841, 8.9464], [4.1017, -2.3681, 7.4512], [6.1526, -1.1841, 8.9464], [6.1526, 1.1841, 7.4512], [8.2034, 2.3681, 8.9464], [8.2034, 4.7362, 7.4512], [4.1017, -4.7362, 8.9464], [6.1526, -5.9203, 7.4512], [8.2034, -4.7362, 8.9464], [8.2034, -2.3681, 7.4512], [10.2543, -1.1841, 8.9464], [10.2543, 1.1841, 7.4512], [6.1526, -8.2884, 8.9464], [4.1017, 2.3681, 6.5], [2.0509, 1.1841, 9.8976], [6.1526, 5.9203, 6.5], [4.1017, 4.7362, 9.8976], [2.0509, -1.1841, 6.5], [6.1526, 8.2884, 9.8976], [6.1526, -1.1841, 6.5], [4.1017, -2.3681, 9.8976], [8.2034, 2.3681, 6.5], [6.1526, 1.1841, 9.8976], [4.1017, -4.7362, 6.5], [8.2034, 4.7362, 9.8976], [8.2034, -4.7362, 6.5], [6.1526, -5.9203, 9.8976], [10.2543, -1.1841, 6.5], [8.2034, -2.3681, 9.8976], [6.1526, -8.2884, 6.5], [10.2543, 1.1841, 9.8976], [0.0009, 0.0059, 10.725], [2.1212, 1.2126, 12.5213], [-0.1193, -0.0597, 15.5592], [2.0521, 3.5515, 10.7479], [4.1122, 4.661, 12.5214], [6.1736, 5.9591, 14.0451], [2.9414, 3.0381, 15.0859], [4.0971, 7.1007, 10.725], [6.1437, 8.2935, 12.4657], [2.0278, -1.2217, 14.0451], [4.0937, 7.2376, 15.5592], [2.0544, -3.5542, 10.705], [4.1019, -2.3643, 12.4735], [6.1403, -1.1651, 14.0781], [2.0363, -3.5437, 15.529], [4.1035, 0.004, 10.7444], [6.0692, 1.2322, 12.5242], [8.1809, 2.3693, 14.0781], [4.0705, 0.2027, 15.2983], [6.15, 3.5486, 10.7445], [8.2002, 4.7342, 12.4735], [4.0616, -4.7131, 14.0828], [5.9615, 3.4779, 15.2984], [4.1037, -7.1113, 10.7095], [6.1669, -5.9286, 12.4844], [8.2028, -4.7768, 14.1198], [4.0724, -7.091, 15.4849], [6.1596, -3.5504, 10.7095], [8.1901, -2.39, 12.4845], [10.2341, -1.1724, 14.033], [6.1263, -3.5334, 15.4849], [8.1947, 0.005, 10.7293], [10.2665, 1.2066, 12.4845], [6.1874, -8.2675, 14.1198], [8.2526, -0.0283, 15.5723], [4.0952, 2.3718, 11.4339], [1.882, 1.0261, 14.8986], [6.1498, 5.9245, 11.4714], [4.1541, 4.9614, 14.8986], [2.0458, -1.1837, 11.4714], [6.1426, 8.2942, 14.8704], [6.1558, -1.1804, 11.4905], [4.0816, -2.3347, 14.8721], [8.2019, 2.3635, 11.4905], [6.2415, 1.1327, 14.9205], [4.1134, -4.743, 11.4963], [8.1644, 4.737, 14.8721], [8.212, -4.7421, 11.4987], [6.1151, -5.8986, 14.8688], [10.2451, -1.1788, 11.4814], [8.1814, -2.3512, 14.8903], [6.162, -8.2929, 11.4986], [10.2286, 1.1947, 14.8903]]}}}}, "for reference, copper's vacancy on (111), calculated alike": {"migration barrier, eV": {"r²SCAN": 0.74, "PBEsol": 0.75, "RPBE": 0.63}, "activation energy, with its formation, eV": {"r²SCAN": 1.61, "PBEsol": 1.68, "RPBE": 1.35}}, "doubts": ["Some of these results are doubtful; see the notes after them."], "notes_on_the_results": {"doubts": ["We chose this cut among ideal ones. ", "In r²SCAN the Al adatom on (0001) forms for under 0.15 eV, so in equilibrium this face wouldn't stay as it was cut.", "In r²SCAN the Cu adatom on (0001) forms for under 0.15 eV, so in equilibrium this face wouldn't stay as it was cut."]}, "run_times": ["r²SCAN relaxation of the crystal, and its stresses in each functional, in the DFT code (5 atoms): 95 s on 16 vCPUs (AMD EPYC).", "r²SCAN relaxation of the clean face in the DFT code (10 atoms): 5 s on 16 vCPUs (AMD EPYC).", "r²SCAN relaxation, 3 runs (89 to 90 atoms): 8 to 19 s each on one H100.", "r²SCAN single point, with a search for lower electronic states, in the DFT code, 4 runs (89 to 90 atoms): 20 to 24 s each on one H100.", "PBEsol single point, with a search for lower electronic states, in the DFT code, 4 runs (89 to 90 atoms): 13 to 18 s each on one H100.", "RPBE single point, with a search for lower electronic states, in the DFT code, 4 runs (89 to 90 atoms): 15 to 21 s each on one H100.", "r²SCAN vibrations in the DFT code (90 atoms): 19 s on one H100.", "search for forms and paths on a learned potential, 2 runs (89 atoms): 234 to 252 s each on 16 vCPUs (AMD EPYC, Intel Xeon).", "r²SCAN single points on proposed structures in the DFT code, 2 runs (89 atoms): 10 to 26 s each on one H100.", "r²SCAN climbing-image elastic band in the DFT code (89 atoms): 23 s on one H100.", "r²SCAN vibrations, for some of the atoms, in the DFT code, 5 runs (89 atoms): 52 to 90 s each on one H100."]}